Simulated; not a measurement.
{"formula": "MgPtAg", "space_group": "C2/m", "property": "optical response and colour of a metal", "method": {"name": "r²SCAN", "program": "dft", "known_error": "In our tests on 21 metals, its reflectance near 633 nm missed the measured one by 4 percentage points in the median, but by 19 to 28 in copper, TiN and AuAl₂, and in an earlier test by 38 in VN."}, "notes": ["The spectrum is that of independent particles, without local fields or spin–orbit coupling. The free electrons' damping isn't calculated, but taken as 0.1 eV. The transitions between bands are smeared by 0.1 eV, and their lifetimes, which would smooth peaks and dips, are left out.", "A reflectance is a flat surface's at normal incidence, and the colour is that of its mirror reflection in daylight. They and ε are means over polarisations. The film is free-standing and has that mean ε, and the sunlight is AM1.5G. The sphere is far smaller than the wavelength, and a value for a range is a mean over photon energy.", "r²SCAN puts the filled d bands of Ag too high, so any transitions from them begin too low, in a true metal by some tenths of an eV.", "The lowest plasmon is taken as the first energy at which ε₁ rises through zero with an ε₂ under 2, or under 5 if that zero is sharp."], "structure": {"cell": {"a": 14.449, "b": 2.953, "c": 4.687, "beta": 101.93}, "sites": [["Mg", "4i", 0.0773, 0, 0.2915], ["Pt", "4i", 0.4186, 0, 0.205], ["Ag", "4i", 0.249, 0, 0.7501]], "relaxed_in": "r²SCAN", "starting_structure": "a calculated one from the Alexandria database"}, "values": {"unscreened_plasma_energy_of_free_electrons_eV": 6.77, "least_unscreened_plasma_energy_over_polarisations_eV": 6.62, "polarisation_of_plasmon_and_onset": "none, as they are those of the mean ε", "lowest_plasmon_eV": null, "interband_onset_eV": null, "reflectance_percent": {"450 nm": 55, "550 nm": 65, "633 nm": 67, "650 nm": 67}, "permittivity_at_633_nm": {"ε1": -9.9, "ε2": 14}, "interband_ε2": {"0.5 eV": 34, "0.75 eV": 29, "1 eV": 28, "1.25 eV": 21, "1.5 eV": 16, "2 eV": 14, "3 eV": 7.6, "5 eV": 4.8}, "plasmonic_quality_−ε1/ε2_at_633_nm": 0.68, "colour_CIELAB": {"L*": 84, "a*": -2, "b*": 8, "C*": 8}, "sunlight_absorbed_by_an_opaque_piece_percent": 30, "daylight_through_a_10_nm_film_percent": 31, "width_of_hyperbolic_range_eV": 0.0, "absorption_of_a_small_sphere_in_water_um2_per_um3": {"400 to 700 nm": 24, "700 to 1350 nm": 4.5}, "mean_interband_ε2_from_800_to_2500_nm": 25}, "ground_state": {"method": "r²SCAN", "program": "dft", "energy_above_hull_meV_per_atom": 106, "magnetic_order": "none"}, "notes_on_the_results": {"notes": ["The free electrons' plasma energy is 6.77 eV (6.9 at 6° from a, 6.8 along b and 6.6 nearly perpendicular to the ab plane). The mean ε₁ first rises through zero at 7.50 eV, but with an ε₂ of 2.7 that is too damped to count as a plasmon. With such a loss a zero counts only if its width is under a fifth of its energy, and this one's width is more than that energy. The mean ε has no plasmon up to 24 eV.", "The mean ε₂ of the transitions between bands is already over 1 at 0.3 eV, the lowest energy that is looked at, so no onset is given.", "At 633 nm, by axis, ε is −14 + 11i at 31° from a, −11 + 13i at 43° from c and −4.1 + 19i along b. Depending on the polarisation, the reflectance runs from 57 to 74%, a contrast of 17 points.", "The absorption of a small sphere of it in water has no strong, clear peak between 0.5 and 5 eV, but rises to 88 μm² per μm³ by 5 eV. The sphere's plasmon needs ε₁ near −3.5 and a small ε₂.", "From 7.03 eV to 7.95 eV, ε₁ is negative for one polarisation and positive for another. But to count as hyperbolic it has to be larger in size than ε₂ in both, and no such range is 0.05 eV wide. Within that stretch it comes nearest at 7.51 eV, where ε is −0.35 + 2.7i along b and 0.33 + 2.5i nearly perpendicular to the bc plane."]}, "run_times": {"this_property": ["r²SCAN single point with independent-particle optics (6 atoms, 675 k-points, 89 bands, k·p interpolation between the k-points): 88 s on 4 vCPUs (Intel Xeon)."]}}